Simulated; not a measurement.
{"formula": "K3CeTh2Se6", "space_group": "C2/m", "property": "band gap", "method": {"name": "HSE06, without phonons or spin–orbit coupling", "program": "dft", "known_error": "In our tests HSE06 left no gap in two magnets that are measured to have one of about 1 eV or more."}, "notes": ["The calculation keeps the crystal's symmetry, so it could miss a gap that needs orbitals or charges to order, or atoms to pair.", "The remaining notes are on the crystal's structure and ground state.", "r²SCAN leaves the 4f electron of trivalent Ce at the Fermi level, which can make an insulator a metal. A partly filled 4f shell has several states in r²SCAN, and a calculation can end in one that is up to 0.1 eV per atom above the lowest.", "r²SCAN+rVV10 can give a metal moments that are too large, or that the real one lacks, and can choose the wrong order."], "caution": "The crystal's structure or ground state is in some doubt; see the notes after the results.", "values": {"band_gap_eV": 0.0}, "structure": {"cell": {"a": 7.39, "b": 12.795, "c": 8.038, "beta": 107.84}, "sites": [["K", "2a", 0, 0, 0], ["K", "4g", 0, 0.3356, 0], ["Ce", "2d", 0, 0.5, 0.5], ["Th", "4h", 0, 0.1673, 0.5], ["Se", "4i", 0.2324, 0, 0.7188], ["Se", "8j", 0.2438, 0.3301, 0.7202]], "relaxed_in": "r²SCAN+rVV10", "starting_structure": "a calculated one from the Alexandria database"}, "ground_state": {"method": "r²SCAN+rVV10", "program": "dft", "energy_above_hull_meV_per_atom": 45, "band_gap_eV": 0.0, "band_gap_with_spin_orbit_eV": 0.0, "magnetic_order": "antiferromagnetic", "kind_of_order_is_decided_in_this_method": false}, "notes_on_the_results": {"notes": ["The remaining notes are on the crystal's structure and ground state.", "The magnetic order is undecided, since the states that were compared may fill their orbitals differently."]}, "run_times": {"this_property": ["HSE06 single point with band energies, with its SCF unconverged (24 atoms, 12 k-points, bands at 13 k-points, spin-polarised): 5.1 min on 32 vCPUs (Intel Xeon).", "HSE06 single point with band energies, 2 runs (24 atoms, 12 k-points, bands at 13 k-points, spin-polarised): 25 min to 1.8 h each on 32 vCPUs (Intel Xeon).", "PBEsol+U single point, 2 runs (24 atoms, 4 k-points, spin-polarised): 33 s to 13 min each on 4 vCPUs (Intel Xeon).", "PBEsol+U search for the lowest filling of the orbitals (24 atoms, 4 k-points, spin-polarised, light settings): 10 min on 4 vCPUs (Intel Xeon).", "Together these used 74 vCPU-hours."]}}